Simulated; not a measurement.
{"series": "on several surfaces: first Sn(NMe₂)₄ binds at X–H and loses NMe₂ as HNMe₂; and in this step the grafted group loses NMe₂ as HNMe₂ to another X–H", "what_changes": "the surface", "about": "These values are gathered from the members' own records, and the series may have further members that aren't given here. A pair of members is compared in the methods that have both. The methods disagree on it if two put it in opposite orders, each by more than any stated margin, and it's otherwise too close to tell if one is within that margin. Signs are counted likewise. A percentage is null where the mean size is within the margin. Agreement between methods doesn't show that they're right.", "quantities": [{"quantity": "the barrier from the lowest earlier minimum on the surface to the saddle, in eV"}, {"quantity": "the largest rise on the whole way from the reactants to the products, any desorption included, in eV", "methods_and_checks": [{"for": ["amorphous InGaZnO₄ with 6.9 OH per nm²", "hydroxylated bixbyite In₂O₃(111), with 3.4 bridging OH per nm²", "hydroxylated monoclinic HfO₂(-111), with 2.3 terminal OH and 2.3 bridging OH per nm²", "hydroxylated rutile SnO₂(110), with 4.7 terminal OH and 4.7 bridging OH per nm²", "hydroxylated wurtzite ZnO(0001), with 5.6 bridging OH per nm²", "hydroxylated β-Ga₂O₃(010), with 5.8 terminal OH and 5.8 bridging OH per nm²"], "about": "Plane-wave PAW DFT on slabs in the DFT code, with no zero-point terms. A learned potential proposed the structures, r²SCAN+rVV10 converged them, and any other method is a single point on those. This sort of step missed our check against measurements. Against 4 measured apparent activation energies, of silanes with silica's OH and of water with Al–CH₃, with zero-point terms added, r²SCAN+rVV10 was off by 0.27 eV on average (31% of their mean size), and too low in 2. On the same structures the error was 0.26 eV (30%) in HSE06-D3(BJ), 0.28 eV (33%) in rev-vdW-DF2, 0.48 eV (56%) in RPBE. Of 5 differences over 0.3 eV between those cases, r²SCAN+rVV10 had the right sign in 3, and was off by 0.45 eV (55%) on average. One reference was measured in supercritical CO₂, and one is our slope through two measured rates. No barrier of a metal precursor, or on a nitride, was checked. As a rough test of energies, one molecule's ligand exchanges in r²SCAN+rVV10 released this share of a whole cycle's measured heat, which includes the film's condensation: 72% for Al₂O₃. RPBE has no dispersion term, so can put a state that dispersion binds, as it does a large adsorbed molecule, far too high. The methods' agreement is therefore also counted without it."}, {"for": ["amorphous SiO₂ with 4.1 OH per nm²"], "about": "Plane-wave PAW DFT on slabs in the DFT code, with no zero-point terms. A learned potential proposed the structures, r²SCAN+rVV10 converged them, and any other method is a single point on those. This sort of step missed our check against measurements. Against 4 measured apparent activation energies, of silanes with silica's OH and of water with Al–CH₃, with zero-point terms added, r²SCAN+rVV10 was off by 0.27 eV on average (31% of their mean size), and too low in 2. On the same structures the error was 0.26 eV (30%) in HSE06-D3(BJ), 0.28 eV (33%) in rev-vdW-DF2, 0.48 eV (56%) in RPBE. Of 5 differences over 0.3 eV between those cases, r²SCAN+rVV10 had the right sign in 3, and was off by 0.45 eV (55%) on average. One reference was measured in supercritical CO₂, and one is our slope through two measured rates. No barrier of a metal precursor, or on a nitride, was checked. As a rough test of energies, one molecule's ligand exchanges in r²SCAN+rVV10 released this share of a whole cycle's measured heat, which includes the film's condensation: 72% for Al₂O₃. RPBE has no dispersion term, so can put a state that dispersion binds, as it does a large adsorbed molecule, far too high. The methods' agreement is therefore also counted without it. A value “on a cluster” is a hybrid's on the slab, corrected to the named method on a cluster that is cut from it, and so isn't independent of that hybrid's."}], "members": [{"member": "amorphous InGaZnO₄ with 6.9 OH per nm²", "note": "Its own record lists a doubt. Its largest rise ends at a product far above its lowest. It lies at whichever site of one amorphous patch its own search chose, so a difference from another member can be that of their sites.", "r²SCAN+rVV10": 2.6, "HSE06-D3(BJ)": 2.58, "rev-vdW-DF2": 2.15, "RPBE": 1.06}, {"member": "amorphous SiO₂ with 4.1 OH per nm²", "note": "Its first exchange was kept to paired silanols, and so may be at another site than that exchange's own record has. It lies at whichever site of one amorphous patch its own search chose, so a difference from another member can be that of their sites.", "r²SCAN+rVV10": 0.92, "CCSD(T) on a cluster": 0.91, "HSE06-D3(BJ)": 0.82, "rev-vdW-DF2": 0.78, "RPBE": 0.28, "ωB97M-V": 0.91}, {"member": "hydroxylated bixbyite In₂O₃(111), with 3.4 bridging OH per nm²", "note": "Only a later part of the step has a saddle."}, {"member": "hydroxylated monoclinic HfO₂(-111), with 2.3 terminal OH and 2.3 bridging OH per nm²", "note": "Other bonds changed too, so its value isn't this step's."}, {"member": "hydroxylated rutile SnO₂(110), with 4.7 terminal OH and 4.7 bridging OH per nm²", "note": "Its own record lists a doubt. It counts from a metastable form of the surface, which other members may not.", "r²SCAN+rVV10": 0.96, "HSE06-D3(BJ)": 0.82, "rev-vdW-DF2": 0.8, "RPBE": 0.3}, {"member": "hydroxylated wurtzite ZnO(0001), with 5.6 bridging OH per nm²", "r²SCAN+rVV10": 0.94, "HSE06-D3(BJ)": 0.81, "rev-vdW-DF2": 0.78, "RPBE": 0.02}, {"member": "hydroxylated β-Ga₂O₃(010), with 5.8 terminal OH and 5.8 bridging OH per nm²", "note": "Its own record lists a doubt. Its path starts with a bond already parted, so its barrier may be only a later part's. Its largest rise ends at a product far above its lowest.", "r²SCAN+rVV10": 1.66, "HSE06-D3(BJ)": 1.52, "rev-vdW-DF2": 1.42, "RPBE": 0.35, "ωB97M-V": 1.71}], "agreement": {"margin": 0.03, "all methods but RPBE and CCSD(T) on a cluster": {"on_each_member's_sign": {"agree": 5, "disagree": 0}, "on_each_pair's_order": {"agree": 7, "disagree": 0, "too_close_to_tell": 3}}, "all methods": {"on_each_member's_sign": {"agree": 4, "disagree": 0, "too_close_to_tell": 1}, "on_each_pair's_order": {"agree": 7, "disagree": 0, "too_close_to_tell": 3}}, "HSE06-D3(BJ) against r²SCAN+rVV10": {"on_each_member's_sign": {"agree": 5, "disagree": 0}, "on_each_pair's_order": {"agree": 7, "disagree": 0, "too_close_to_tell": 3}, "mean_difference": -0.106, "mean_absolute_difference_as_percent_of_the_mean_size": 7.5, "mean_absolute_difference_in_changes_between_members_as_percent_of_their_mean_size": 6.9}, "rev-vdW-DF2 against r²SCAN+rVV10": {"on_each_member's_sign": {"agree": 5, "disagree": 0}, "on_each_pair's_order": {"agree": 7, "disagree": 0, "too_close_to_tell": 3}, "mean_difference": -0.23, "mean_absolute_difference_as_percent_of_the_mean_size": 16.2, "mean_absolute_difference_in_changes_between_members_as_percent_of_their_mean_size": 17.2}, "ωB97M-V against r²SCAN+rVV10": {"on_each_member's_sign": {"agree": 2, "disagree": 0}, "on_each_pair's_order": {"agree": 1, "disagree": 0}, "mean_difference": 0.02, "mean_absolute_difference_as_percent_of_the_mean_size": 2.3, "mean_absolute_difference_in_changes_between_members_as_percent_of_their_mean_size": 8.1}, "RPBE against r²SCAN+rVV10": {"on_each_member's_sign": {"agree": 4, "disagree": 0, "too_close_to_tell": 1}, "on_each_pair's_order": {"agree": 7, "disagree": 0, "too_close_to_tell": 3}, "mean_difference": -1.01, "mean_absolute_difference_as_percent_of_the_mean_size": 71.6, "mean_absolute_difference_in_changes_between_members_as_percent_of_their_mean_size": 60.0}}}, {"quantity": "the reaction energy, in eV", "methods_and_checks": [{"for": ["amorphous InGaZnO₄ with 6.9 OH per nm²", "hydroxylated bixbyite In₂O₃(111), with 3.4 bridging OH per nm²", "hydroxylated monoclinic HfO₂(-111), with 2.3 terminal OH and 2.3 bridging OH per nm²", "hydroxylated rutile SnO₂(110), with 4.7 terminal OH and 4.7 bridging OH per nm²", "hydroxylated wurtzite ZnO(0001), with 5.6 bridging OH per nm²", "hydroxylated β-Ga₂O₃(010), with 5.8 terminal OH and 5.8 bridging OH per nm²"], "about": "Plane-wave PAW DFT on slabs in the DFT code, with no zero-point terms. A learned potential proposed the structures, r²SCAN+rVV10 converged them, and any other method is a single point on those. This sort of step missed our check against measurements. Against 4 measured apparent activation energies, of silanes with silica's OH and of water with Al–CH₃, with zero-point terms added, r²SCAN+rVV10 was off by 0.27 eV on average (31% of their mean size), and too low in 2. On the same structures the error was 0.26 eV (30%) in HSE06-D3(BJ), 0.28 eV (33%) in rev-vdW-DF2, 0.48 eV (56%) in RPBE. Of 5 differences over 0.3 eV between those cases, r²SCAN+rVV10 had the right sign in 3, and was off by 0.45 eV (55%) on average. One reference was measured in supercritical CO₂, and one is our slope through two measured rates. No barrier of a metal precursor, or on a nitride, was checked. As a rough test of energies, one molecule's ligand exchanges in r²SCAN+rVV10 released this share of a whole cycle's measured heat, which includes the film's condensation: 72% for Al₂O₃. RPBE has no dispersion term, so can put a state that dispersion binds, as it does a large adsorbed molecule, far too high. The methods' agreement is therefore also counted without it."}, {"for": ["amorphous SiO₂ with 4.1 OH per nm²"], "about": "Plane-wave PAW DFT on slabs in the DFT code, with no zero-point terms. A learned potential proposed the structures, r²SCAN+rVV10 converged them, and any other method is a single point on those. This sort of step missed our check against measurements. Against 4 measured apparent activation energies, of silanes with silica's OH and of water with Al–CH₃, with zero-point terms added, r²SCAN+rVV10 was off by 0.27 eV on average (31% of their mean size), and too low in 2. On the same structures the error was 0.26 eV (30%) in HSE06-D3(BJ), 0.28 eV (33%) in rev-vdW-DF2, 0.48 eV (56%) in RPBE. Of 5 differences over 0.3 eV between those cases, r²SCAN+rVV10 had the right sign in 3, and was off by 0.45 eV (55%) on average. One reference was measured in supercritical CO₂, and one is our slope through two measured rates. No barrier of a metal precursor, or on a nitride, was checked. As a rough test of energies, one molecule's ligand exchanges in r²SCAN+rVV10 released this share of a whole cycle's measured heat, which includes the film's condensation: 72% for Al₂O₃. RPBE has no dispersion term, so can put a state that dispersion binds, as it does a large adsorbed molecule, far too high. The methods' agreement is therefore also counted without it. A value “on a cluster” is a hybrid's on the slab, corrected to the named method on a cluster that is cut from it, and so isn't independent of that hybrid's."}], "members": [{"member": "amorphous InGaZnO₄ with 6.9 OH per nm²", "note": "Its own record lists a doubt. Its largest rise ends at a product far above its lowest. It lies at whichever site of one amorphous patch its own search chose, so a difference from another member can be that of their sites.", "r²SCAN+rVV10": 1.57, "HSE06-D3(BJ)": 1.45, "rev-vdW-DF2": 1.31, "RPBE": 0.14}, {"member": "amorphous SiO₂ with 4.1 OH per nm²", "note": "Its first exchange was kept to paired silanols, and so may be at another site than that exchange's own record has. It lies at whichever site of one amorphous patch its own search chose, so a difference from another member can be that of their sites.", "r²SCAN+rVV10": 0.37, "CCSD(T) on a cluster": 0.45, "HSE06-D3(BJ)": 0.48, "rev-vdW-DF2": 0.42, "RPBE": -0.23, "ωB97M-V": 0.44}, {"member": "hydroxylated bixbyite In₂O₃(111), with 3.4 bridging OH per nm²", "note": "Its own record lists a doubt.", "r²SCAN+rVV10": 2.27, "HSE06-D3(BJ)": 2.31, "rev-vdW-DF2": 1.94, "RPBE": 0.89}, {"member": "hydroxylated monoclinic HfO₂(-111), with 2.3 terminal OH and 2.3 bridging OH per nm²", "note": "Its own record lists a doubt.", "r²SCAN+rVV10": 1.68, "HSE06-D3(BJ)": 1.7, "rev-vdW-DF2": 1.42, "RPBE": 0.17, "ωB97M-V": 1.73}, {"member": "hydroxylated rutile SnO₂(110), with 4.7 terminal OH and 4.7 bridging OH per nm²", "note": "Its own record lists a doubt. It counts from a metastable form of the surface, which other members may not.", "r²SCAN+rVV10": 0.34, "HSE06-D3(BJ)": 0.22, "rev-vdW-DF2": 0.34, "RPBE": -0.62}, {"member": "hydroxylated wurtzite ZnO(0001), with 5.6 bridging OH per nm²", "r²SCAN+rVV10": 0.67, "HSE06-D3(BJ)": 0.48, "rev-vdW-DF2": 0.38, "RPBE": -0.95}, {"member": "hydroxylated β-Ga₂O₃(010), with 5.8 terminal OH and 5.8 bridging OH per nm²", "note": "Its value was withheld."}], "agreement": {"margin": 0.03, "all methods but RPBE and CCSD(T) on a cluster": {"on_each_member's_sign": {"agree": 6, "disagree": 0}, "on_each_pair's_order": {"agree": 13, "disagree": 1, "too_close_to_tell": 1}}, "all methods": {"on_each_member's_sign": {"agree": 3, "disagree": 3}, "on_each_pair's_order": {"agree": 11, "disagree": 2, "too_close_to_tell": 2}}, "HSE06-D3(BJ) against r²SCAN+rVV10": {"on_each_member's_sign": {"agree": 6, "disagree": 0}, "on_each_pair's_order": {"agree": 13, "disagree": 0, "too_close_to_tell": 2}, "mean_difference": -0.0433, "mean_absolute_difference_as_percent_of_the_mean_size": 8.7, "mean_absolute_difference_in_changes_between_members_as_percent_of_their_mean_size": 14.6}, "rev-vdW-DF2 against r²SCAN+rVV10": {"on_each_member's_sign": {"agree": 6, "disagree": 0}, "on_each_pair's_order": {"agree": 13, "disagree": 1, "too_close_to_tell": 1}, "mean_difference": -0.182, "mean_absolute_difference_as_percent_of_the_mean_size": 17.2, "mean_absolute_difference_in_changes_between_members_as_percent_of_their_mean_size": 19.1}, "ωB97M-V against r²SCAN+rVV10": {"on_each_member's_sign": {"agree": 2, "disagree": 0}, "on_each_pair's_order": {"agree": 1, "disagree": 0}, "mean_difference": 0.06, "mean_absolute_difference_as_percent_of_the_mean_size": 5.9, "mean_absolute_difference_in_changes_between_members_as_percent_of_their_mean_size": 1.5}, "RPBE against r²SCAN+rVV10": {"on_each_member's_sign": {"agree": 3, "disagree": 3}, "on_each_pair's_order": {"agree": 11, "disagree": 2, "too_close_to_tell": 2}, "mean_difference": -1.25, "mean_absolute_difference_as_percent_of_the_mean_size": 108.7, "mean_absolute_difference_in_changes_between_members_as_percent_of_their_mean_size": 47.0}}}]}